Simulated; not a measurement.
{"formula": "Sr3Br5Cl", "space_group": "P2/m", "property": "relaxed structure and formation energy", "method": {"name": "r²SCAN+rVV10", "program": "dft"}, "notes": ["The hull is built from a list of measured and predicted phases of these elements, in the same method. Most of those were relaxed by a learned potential and then loosely by DFT, which in a few left the potential's cell as it was.", "A label such as Sr1 counts that element's sites, in the structure's order.", "The formation energy is relative to fcc Sr (ferromagnetic in r²SCAN+rVV10, unlike the real metal; the moments lower that metal by about 8 meV per Sr atom), solid Br₂ and Cl₂ molecules.", "Our list of phases has no other structure of this formula, so none was compared.", "The gap of a halide in r²SCAN+rVV10 is typically 25 to 35% too narrow, by our tests."], "caution": "Some of these results are doubtful; see the notes after them.", "structure": {"cell": {"a": 6.809, "b": 4.602, "c": 20.986, "beta": 91.42}, "sites": [["Sr", "1a", 0, 0, 0], ["Sr", "1h", 0.5, 0.5, 0.5], ["Sr", "2m", 0.018, 0, 0.6661], ["Sr", "2n", 0.4852, 0.5, 0.8286], ["Br", "2m", 0.2516, 0, 0.8834], ["Br", "2m", 0.3025, 0, 0.235], ["Br", "2m", 0.3838, 0, 0.586], ["Br", "2n", 0.1273, 0.5, 0.4178], ["Br", "2n", 0.2436, 0.5, 0.0544], ["Cl", "2n", 0.1867, 0.5, 0.7303]], "relaxed_in": "r²SCAN+rVV10", "before_relaxation": {"source": "a calculated one from the Alexandria database", "space_group": "P2/m", "cell": {"a": 7.091, "b": 4.664, "c": 21.319, "beta": 91.38}, "sites": [["Sr", "1a", 0, 0, 0], ["Sr", "1h", 0.5, 0.5, 0.5], ["Sr", "2m", 0.0136, 0, 0.6713], ["Sr", "2n", 0.4877, 0.5, 0.8295], ["Br", "2m", 0.2831, 0, 0.8923], ["Br", "2m", 0.3107, 0, 0.2347], ["Br", "2m", 0.3166, 0, 0.5698], ["Br", "2n", 0.1806, 0.5, 0.3998], ["Br", "2n", 0.2123, 0.5, 0.0633], ["Cl", "2n", 0.1921, 0.5, 0.7315]]}}, "values": {"formation_energy_eV_per_atom": -2.448, "energy_above_hull_meV_per_atom": 72, "cohesive_energy_eV_per_atom": 4.07, "band_gap_eV": 5.01, "gap_is_direct": true, "least_direct_gap_eV": 5.01, "density_g_per_cm3": 3.53, "volume_Å3_per_atom": 36.52, "magnetic_order": "none", "dimensions_of_bonding": 3, "is_polar": false, "nearest_neighbours_Å": {"Sr–Cl": 2.86, "Sr–Br": 3.02}, "neighbours": {"Sr1 and Sr2": "6 Br at 3.02 to 3.04 Å [SrBr₆ octahedron, angles 82 to 98°]", "Sr3": "2 Cl at 2.89 Å and 4 Br (1 at 3.04 and 3 at 3.05 Å) [SrCl₂Br₄ octahedron, angles 78 to 106°]", "Sr4": "1 Cl at 2.86 Å and 5 Br at 3.04 Å [SrClBr₅ octahedron, angles 81 to 98°]", "Br1, Br2, Br3, Br4 and Br5": "3 Sr at 3.02 to 3.05 Å", "Cl": "3 Sr (1 at 2.86 and 2 at 2.89 Å)"}, "lowest_mixture_of_other_formulas": [{"formula": "SrBr2", "space_group": "P4/n", "share_of_atoms": 0.667, "formation_energy_eV_per_atom": -2.424, "structure_is_from": "the Materials Project"}, {"formula": "SrBrCl", "space_group": "Pnma", "share_of_atoms": 0.333, "formation_energy_eV_per_atom": -2.713, "structure_is_from": "our own calculations"}], "energy_above_that_mixture_meV_per_atom": 72}, "notes_on_the_results": {"notes": ["DFT reaches this structure both by itself and after a learned potential has taken the relaxation's first steps. No distortion of lower symmetry was looked for, except any that an order of spins or orbitals brings, so the crystal may be unstable against one.", "The crystal's relaxation moved far from the starting structure.", "Through their 6 Br, Sr1 and Sr2 each share edges with 2 Sr, and corners with 8 Sr (Sr–Br–Sr 124 to 128°). Through its 4 Br and 2 Cl, Sr3 shares edges with 2 Sr, and corners with 8 Sr (Sr–Cl/Br–Sr 124 to 131°). Through its 5 Br and 1 Cl, Sr4 shares edges with 2 Sr, and corners with 8 Sr (Sr–Cl/Br–Sr 127 to 131°).", "No moments survive from a start with parallel spins.", "The band gap is direct, at Γ. The valence bands are as high at the zone-boundary point k = (0, 0, 0.5), to within 0.01 eV. Here k is in the reciprocal axes of the conventional cell."], "on_the_method": {"known_error": "On compounds with a large volume per atom in our tests, it missed measured formation enthalpies by 0.06 eV per atom and volumes by 1.7% on average. Its competing phases and elements may have used any of our builds. Put on one zero, their energies agreed within 0.13 meV per atom in nine of ten, but about one magnetic run in fifty ended in another state."}}, "run_times": {"relaxation_and_ground_state": ["The learned potential PET-MAD, first guess at the structure, which DFT may not use (18 atoms): 13 s on 4 vCPUs (Intel Xeon).", "r²SCAN+rVV10 single point, 2 runs (18 atoms, 18 k-points, spin-polarised): 11 to 18 s each on 16 vCPUs (Intel Xeon).", "r²SCAN+rVV10 relaxation, 3 runs (18 atoms): from 18 s (18 k-points, 6 steps) to 24 s (15 k-points, 8 steps) on 16 vCPUs (Intel Xeon), summing to 63 s.", "r²SCAN+rVV10 single point with band energies, 2 runs (18 atoms, 18 k-points): 11 s (bands at 11 k-points) and 13 s (bands at 48 k-points) on 16 vCPUs (Intel Xeon).", "Together these used 32 vCPU-minutes."]}}